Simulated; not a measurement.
{"formula": "LiNb6Cl19", "space_group": "Pmma", "property": "point defect", "of": {"defect": "F on Cl's site", "site": ["Cl", "2f", 0.25, 0.5, 0.5806]}, "method": {"name": "r²SCAN+rVV10 supercell at one k-point, searched from several starting structures in PBEsol, corrected for its size, and set against HSE06's band edges", "program": "VASP 6.6.1, with our DFT code for the band edges and the permittivity, and pydefect 0.10.1 for the correction"}, "notes": ["Cl₂ and F₂ are taken as no richer than at 1000 K and 1 bar, and all else is at 0 K.", "An electron that might trap itself beside it wasn't sought. Only the nearest neighbours are listed, so longer bonds may be left out."], "caution": "The crystal's structure or ground state is in some doubt; see the notes after the results.", "structure": {"cell": {"a": 28.051, "b": 6.772, "c": 6.411}, "sites": [["Li", "2a", 0, 0, 0], ["Nb", "4j", 0.1893, 0.5, 0.2832], ["Nb", "8l", 0.1057, 0.2879, 0.1561], ["Cl", "2f", 0.25, 0.5, 0.5806], ["Cl", "4i", 0.0557, 0, 0.3099], ["Cl", "4i", 0.1534, 0, 0.0119], ["Cl", "4j", 0.0505, 0.5, 0.3373], ["Cl", "4j", 0.1547, 0.5, 0.9345], ["Cl", "4k", 0.25, 0.2619, 0.1356], ["Cl", "8l", 0.0552, 0.2539, 0.8573], ["Cl", "8l", 0.1507, 0.2456, 0.4795]], "relaxed_in": "r²SCAN+rVV10", "starting_structure": "a measured one from the Crystallography Open Database"}, "values": {"host_band_gap_eV": 1.68, "stable_charges": [0], "transition_levels": [], "formation_energy_with_fermi_level_at_valence_band_top_eV": {"0": 0.56}, "formation_energy_with_fermi_level_in_mid_gap_eV": 0.56, "growth_for_these_energies": {"favours_the_defect": "most", "chemical_potentials_from_elements_at_0_K_eV": {"F": -3.87, "Cl": -1.72}, "in_equilibrium_with": ["solid Nb₃Cl₈ from the Materials Project", "solid LiF from the Materials Project", "solid LiNbF₆ from the Materials Project"]}}, "ground_state": {"method": "r²SCAN+rVV10", "program": "our DFT code", "energy_above_hull_meV_per_atom": 0, "magnetic_order": "none"}, "notes_on_the_results": {"notes": ["Charges from +2 to −2 were calculated, in a supercell of 104 atoms whose images lie 9.3 Å apart. There, at one mean-value k-point, away from Γ, VASP relaxed 16 defect structures with PBEsol, and then, with r²SCAN+rVV10, the best at each charge that the defect held. A relaxation stops, often at its first step in the second functional, once it is predicted to gain under 4 meV more in the first or 8 meV in the second, and that gain is counted. One that runs out of steps may have up to 50 meV left. The size correction (after Kumagai and Oba) uses a static permittivity of 4.1 to 7.5 by axis. Of three sites it is on the one that is lowest at a charge of 0, by 0.15 and 0.58 eV in PBEsol. Its other charges were started only there, and on another site its levels may differ. Of the eight sites that Cl has, only three were calculated.", "Aligned by the mean electrostatic potential, HSE06's valence-band top lies 0.39 eV below r²SCAN+rVV10's, and its conduction-band bottom 0.35 eV above r²SCAN+rVV10's, whose gap is 0.94 eV with the supercell's settings. Unless it is said below, a deep level stays put while those edges move, so its depth changes by that edge's shift.", "The defect is neutral at every Fermi level, with no level in the gap.", "At a charge of 0, it has 2 Nb at 2.19 Å, where Cl had 2 Nb at 2.56 Å, and lies 0.6 Å off the site.", "The remaining notes are on the crystal's structure and ground state.", "At its size, the gap in r²SCAN+rVV10 is typically 20 to 40% too narrow, by our tests, and can be under half the real one."], "on_the_method": {"known_error": "This sort of defect wasn't checked systematically, but donors' levels deeper than 0.1 eV were 0.4 eV from measured ones on average, and anion vacancies' 0.6 eV; formation energies were 0.5 eV off for Schottky and Frenkel pairs, nearly all in halides, and a like calculation of neutral oxygen vacancies was 0.8 eV off."}}, "run_times": {"this_property": ["Our DFT code, r²SCAN single point, 2 runs (52 atoms): 12 s (12 k-points) and 36 s (32 k-points) on 16 vCPUs (AMD EPYC).", "Our DFT code, r²SCAN single point with band energies, 4 runs (52 atoms): from 22 s (25 k-points, bands at 4 k-points) to 43 s (24 k-points, bands at 62 k-points) on 16 vCPUs, summing to 2.3 min.", "Our DFT code, HSE06 single point with band energies (52 atoms, 9 k-points, bands at 2 k-points): 10 min on 32 vCPUs (Intel Xeon).", "Our DFT code, r²SCAN DFPT Γ-point phonons, permittivity and Born charges with their ground state (52 atoms, 24 k-points, further k-points of its own for the field's response): 15 min on 16 vCPUs (Intel Xeon).", "pydefect, finite-size charge corrections, 11 runs: 2 to 4 s each on 4 vCPUs (AMD EPYC), summing to 36 s.", "Its runs, timed or not, include those on the perfect crystal, and any on an element, but not those behind its hull of competing phases."]}}